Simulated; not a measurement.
{"formula": "Ti6Mo5Ni", "space_group": "Cmmm", "property": "Bader charges", "method": {"name": "r²SCAN, with Bader's analysis of the density", "program": "our DFT code", "known_error": "In our tests on over 100 crystals, our DFT code's and VASP's mean charges of an element differed by 0.01 e in the median, and by about 0.3 e at most, in perchlorates, where our DFT code's match a calculation with all the electrons."}, "notes": ["A Bader charge is not an oxidation state: in a salt it's usually smaller, and in an alloy it also counts how the atoms share the space.", "Our own script averages the atoms' charges, and gives any maximum of the density on a bond between two like atoms of a non-metal or metalloid to those atoms.", "Electrons between the atoms, as in an electride, count as an atom's unless the density has a maximum there."], "values": {"mean_charges_e": {"Ti": 1.11, "Mo": -1.07, "Ni": -1.32}, "mean_basin_volumes_Å3": {"Ti": 10.4, "Mo": 20.6, "Ni": 17.7}}, "structure": {"cell": {"a": 4.43, "b": 13.217, "c": 6.255}, "sites": [["Ti", "4k", 0, 0, 0.2514], ["Ti", "8n", 0, 0.3336, 0.2546], ["Mo", "2b", 0.5, 0, 0], ["Mo", "4i", 0, 0.1659, 0], ["Mo", "4j", 0, 0.1642, 0.5], ["Ni", "2c", 0.5, 0, 0.5]], "relaxed_in": "r²SCAN", "starting_structure": "a calculated one from the Alexandria database"}, "ground_state": {"method": "r²SCAN", "program": "our DFT code", "energy_above_hull_meV_per_atom": 70, "magnetic_order": "none"}, "run_times": {"this_property": ["Our DFT code, r²SCAN single point with Bader charges (12 atoms, 480 k-points): 55 s on 4 vCPUs (AMD EPYC)."]}}